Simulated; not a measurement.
{"formula": "Ba2LaPaO6", "space_group": "P2_1/c", "property": "refractive index and optical absorption", "method": {"name": "r²SCAN with spin–orbit coupling, by independent particles, with the shift that would give HSE06's gap without the coupling, and without excitons, local fields or phonons", "program": "dft", "known_error": "In our tests it missed 15 measured gaps of compounds of Tl, Pb or Bi by 0.4 eV on average, mostly too low, and eight refractive indices were 4% too high."}, "notes": ["Each transition is smeared by 0.1 eV, which limits how well an onset is placed.", "The remaining notes are on the crystal's structure and ground state.", "Few compounds of Pa have been made, so a missing competing phase is likelier than usual.", "Where empty 5f levels set the gap, that in r²SCAN can be far narrower than a hybrid functional's, and we haven't tested it against measurement.", "With spin–orbit coupling a gap in r²SCAN is usually too narrow, so it needn't be nearer the real one than the gap without."], "values": {"refractive_index_at_long_wavelengths": 1.93, "electronic_permittivity": 3.72, "refractive_index_at_589_nm": 1.96, "refractive_index_at_589_nm_by_polarisation": {"nearly perpendicular to the ab plane": 1.95, "along b": 1.96, "at 3° from a": 1.97}, "birefringence_at_long_wavelengths": 0.018, "birefringence_at_589_nm": 0.019, "abbe_number": 44, "onset_of_direct_absorption_at_1_per_μm_eV": 5.86, "onset_above_band_gap_eV": 0.93, "onset_of_direct_absorption_at_10_per_μm_eV": 6.56, "direct_absorption_at_589_nm_per_μm": 0, "efficiency_of_an_ideal_solar_cell_0.5_μm_thick_by_direct_absorption_percent": 0.0}, "structure": {"cell": {"a": 6.307, "b": 6.345, "c": 10.91, "beta": 125.12}, "sites": [["Ba", "4e", 0.2589, 0.031, 0.7498], ["La", "2a", 0, 0, 0], ["Pa", "2d", 0.5, 0, 0.5], ["O", "4e", 0.1737, 0.0279, 0.2636], ["O", "4e", 0.2727, 0.7007, 0.0463], ["O", "4e", 0.3515, 0.225, 0.051]], "relaxed_in": "r²SCAN", "starting_structure": "a calculated one from the Alexandria database"}, "ground_state": {"method": "r²SCAN", "program": "dft", "energy_above_hull_meV_per_atom": 0, "magnetic_order": "none"}, "notes_on_the_results": {"notes": ["Every transition is moved up by 1.63 eV, which without the coupling would make the least direct gap 5.46 eV, as in HSE06. The coupling narrows r²SCAN's least direct gap by 0.37 eV, to 3.46 eV, which the shift makes 5.09 eV. It narrows r²SCAN's band gap by 0.37 eV, and the same change turns the 5.30 eV in HSE06 into 4.94 eV.", "Direct absorption that is under 1 per μm, but can still matter in a thick piece, begins at the least direct gap of 5.09 eV.", "The polarisations' onsets lie close together: their spread, from where one reaches 1 per μm to where all do, is 0.02 eV.", "Up to 12 eV, the mean ε₂, smoothed by 0.1 eV, has a peak of 7.0 at 8.7 eV.", "Without the coupling, by the same functional and shift, absorption would reach 1 per μm at 6.07 eV, which is 0.77 eV above its band gap of 5.30 eV; the index at 589 nm would be 1.96; the Abbe number would be 44.2; a film's efficiency would be 0.0%.", "r²SCAN misplaces the f levels of La and Pa, so the transitions from or to them are unreliable."]}, "run_times": {"this_property": ["r²SCAN single point (20 atoms, 36 k-points): 27 s on 4 vCPUs (Intel Xeon).", "HSE06 single point with band energies (20 atoms, 18 k-points, bands at 7 k-points): 2.6 min on 16 vCPUs (AMD EPYC).", "r²SCAN+SOC single point with band energies (20 atoms, 36 k-points, with a search for the band edges over many further k-points): 31 s on 16 vCPUs (AMD EPYC).", "r²SCAN+SOC single point with independent-particle optics (20 atoms, 96 k-points, 768-point k-mesh for the optics, 278 empty bands): 73 min on 32 vCPUs (Intel Xeon).", "r²SCAN single point with independent-particle optics (20 atoms, 96 k-points, 768-point k-mesh for the optics, 219 bands): 85 s on 16 vCPUs (AMD EPYC).", "r²SCAN single point with independent-particle optics (20 atoms, 60 k-points, 219 bands, k·p interpolation between the k-points): 4.2 min on 4 vCPUs (Intel Xeon).", "Together these used 40 vCPU-hours."]}}